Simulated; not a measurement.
{"series": "Al0.75Sc0.25N with n La on cation sites, in a cell of 48 formula units, as a film at +3% strain", "what_changes": "the number n", "about": "These values are gathered from the members' own records, and the series may have further members that aren't given here. A pair of members is compared in the methods that have both. The methods disagree on it if two put it in opposite orders, each by more than any stated margin, and it's otherwise too close to tell if one is within that margin. Signs are counted likewise. A percentage is null where the mean size is within the margin. Agreement between methods doesn't show that they're right.", "quantities": [{"quantity": "the wurtzite phase's gap, in eV", "methods_and_checks": ["DFT, from structures that the learned potential PET-MAD proposed. Each semilocal functional has its own relaxations, and any other method is a single point on those of r²SCAN+rVV10. A film is a bulk cell, strained from its own composition's stress-free wurtzite phase. The gap counts a defect's level. The nearest checks against measurements follow. The HSE06 gap, against AlScN, AlBN, AlYN and ZnMgO films: 12% off on 13 values (mark 10%); the changes are 39% off; 7 of 8 go the right way. This missed our marks."], "members": [{"member": "n = 0 (Al36Sc12N48)", "r²SCAN+rVV10": 3.26, "r²SCAN": 3.31, "PBEsol": 2.73, "LDA": 2.66, "HSE06": 4.14}, {"member": "n = 4 (Al32Sc12La4N48)", "r²SCAN+rVV10": 2.76, "r²SCAN": 2.79, "PBEsol": 2.37, "LDA": 2.32, "HSE06": 3.58}, {"member": "n = 8 (Al28Sc12La8N48)", "r²SCAN+rVV10": 2.32, "r²SCAN": 2.36, "PBEsol": 1.96, "LDA": 1.99, "HSE06": 3.08}], "agreement": {"margin": 0.03, "all methods": {"on_each_member's_sign": {"agree": 3, "disagree": 0}, "on_each_pair's_order": {"agree": 3, "disagree": 0}}, "r²SCAN against r²SCAN+rVV10": {"on_each_member's_sign": {"agree": 3, "disagree": 0}, "on_each_pair's_order": {"agree": 3, "disagree": 0}, "mean_difference": 0.04, "mean_absolute_difference_as_percent_of_the_mean_size": 1.4, "mean_absolute_difference_in_changes_between_members_as_percent_of_their_mean_size": 2.1}, "PBEsol against r²SCAN+rVV10": {"on_each_member's_sign": {"agree": 3, "disagree": 0}, "on_each_pair's_order": {"agree": 3, "disagree": 0}, "mean_difference": -0.427, "mean_absolute_difference_as_percent_of_the_mean_size": 15.3, "mean_absolute_difference_in_changes_between_members_as_percent_of_their_mean_size": 18.1}, "LDA against r²SCAN+rVV10": {"on_each_member's_sign": {"agree": 3, "disagree": 0}, "on_each_pair's_order": {"agree": 3, "disagree": 0}, "mean_difference": -0.457, "mean_absolute_difference_as_percent_of_the_mean_size": 16.4, "mean_absolute_difference_in_changes_between_members_as_percent_of_their_mean_size": 28.7}, "HSE06 against r²SCAN+rVV10": {"on_each_member's_sign": {"agree": 3, "disagree": 0}, "on_each_pair's_order": {"agree": 3, "disagree": 0}, "mean_difference": 0.82, "mean_absolute_difference_as_percent_of_the_mean_size": 29.5, "mean_absolute_difference_in_changes_between_members_as_percent_of_their_mean_size": 12.8}}}, {"quantity": "the barrier to uniform reversal by the layered hexagonal structure, in meV per formula unit", "methods_and_checks": ["DFT, from structures that the learned potential PET-MAD proposed. Each semilocal functional has its own relaxations, and any other method is a single point on those of r²SCAN+rVV10. A film is a bulk cell, strained from its own composition's stress-free wurtzite phase. A barrier is its top over the starting state, so it leaves out the larger climb from any lower structure on the way. Barriers have no measured values. The nearest checks against measurements follow, for r²SCAN+rVV10. The steepest slope of a uniform reversal's energy against its polarisation, in stress-free cells, against alloy films' coercive fields: 4.0 times as large on 9 values (mark 50%). This missed our marks. In clamped AlScN it's 6 times. Films switch by nuclei and moving walls. That slope's relative changes, against those of coercive fields: the changes are 39% off; 12 of 14 go the right way. This met our marks."], "members": [{"member": "n = 0 (Al36Sc12N48)", "r²SCAN+rVV10": 101.2, "r²SCAN": 111.4, "PBEsol": 68.4, "LDA": 60.3, "HSE06": 101.2}, {"member": "n = 4 (Al32Sc12La4N48)", "r²SCAN+rVV10": 177.5, "r²SCAN": 184.5, "PBEsol": 136.7, "LDA": 136.4, "HSE06": 174.8}, {"member": "n = 8 (Al28Sc12La8N48)", "r²SCAN+rVV10": 184.5, "r²SCAN": 189.9, "PBEsol": 147.3, "LDA": 147.5, "HSE06": 184.9}], "agreement": {"margin": 2.0, "all methods": {"on_each_member's_sign": {"agree": 3, "disagree": 0}, "on_each_pair's_order": {"agree": 3, "disagree": 0}}, "r²SCAN against r²SCAN+rVV10": {"on_each_member's_sign": {"agree": 3, "disagree": 0}, "on_each_pair's_order": {"agree": 3, "disagree": 0}, "mean_difference": 7.53, "mean_absolute_difference_as_percent_of_the_mean_size": 4.9, "mean_absolute_difference_in_changes_between_members_as_percent_of_their_mean_size": 5.8}, "PBEsol against r²SCAN+rVV10": {"on_each_member's_sign": {"agree": 3, "disagree": 0}, "on_each_pair's_order": {"agree": 3, "disagree": 0}, "mean_difference": -36.9, "mean_absolute_difference_as_percent_of_the_mean_size": 23.9, "mean_absolute_difference_in_changes_between_members_as_percent_of_their_mean_size": 9.6}, "LDA against r²SCAN+rVV10": {"on_each_member's_sign": {"agree": 3, "disagree": 0}, "on_each_pair's_order": {"agree": 3, "disagree": 0}, "mean_difference": -39.7, "mean_absolute_difference_as_percent_of_the_mean_size": 25.7, "mean_absolute_difference_in_changes_between_members_as_percent_of_their_mean_size": 4.9}, "HSE06 against r²SCAN+rVV10": {"on_each_member's_sign": {"agree": 3, "disagree": 0}, "on_each_pair's_order": {"agree": 3, "disagree": 0}, "mean_difference": -0.767, "mean_absolute_difference_as_percent_of_the_mean_size": 0.7, "mean_absolute_difference_in_changes_between_members_as_percent_of_their_mean_size": 3.7}}}, {"quantity": "the barrier on the lowest free path found, in meV per formula unit", "methods_and_checks": ["DFT, from structures that the learned potential PET-MAD proposed. Each semilocal functional has its own relaxations, and any other method is a single point on those of r²SCAN+rVV10. A film is a bulk cell, strained from its own composition's stress-free wurtzite phase. A barrier is its top over the starting state, so it leaves out the larger climb from any lower structure on the way. On a free path the rows of atoms needn't reverse in step, so its barrier depends on the cell's size. The main method is r²SCAN+rVV10. The other methods have only the saddle that is highest in the main one. Barriers have no measured values. The nearest checks against measurements follow, for r²SCAN+rVV10. The steepest slope of a uniform reversal's energy against its polarisation, in stress-free cells, against alloy films' coercive fields: 4.0 times as large on 9 values (mark 50%). This missed our marks. In clamped AlScN it's 6 times. Films switch by nuclei and moving walls. That slope's relative changes, against those of coercive fields: the changes are 39% off; 12 of 14 go the right way. This met our marks."], "members": [{"member": "n = 0 (Al36Sc12N48)", "r²SCAN+rVV10": 55.7, "r²SCAN": 55.5, "PBEsol": 49.1, "LDA": 48.8, "HSE06": 54.0}, {"member": "n = 4 (Al32Sc12La4N48)", "r²SCAN+rVV10": 47.5, "r²SCAN": 46.2, "PBEsol": 42.9, "LDA": 43.7, "HSE06": 45.5}, {"member": "n = 8 (Al28Sc12La8N48)", "r²SCAN+rVV10": 23.1, "r²SCAN": 19.9, "PBEsol": 24.4, "LDA": 25.5, "HSE06": 19.2}], "agreement": {"margin": 2.0, "all methods": {"on_each_member's_sign": {"agree": 3, "disagree": 0}, "on_each_pair's_order": {"agree": 3, "disagree": 0}}, "r²SCAN against r²SCAN+rVV10": {"on_each_member's_sign": {"agree": 3, "disagree": 0}, "on_each_pair's_order": {"agree": 3, "disagree": 0}, "mean_difference": -1.57, "mean_absolute_difference_as_percent_of_the_mean_size": 3.7, "mean_absolute_difference_in_changes_between_members_as_percent_of_their_mean_size": 9.2}, "PBEsol against r²SCAN+rVV10": {"on_each_member's_sign": {"agree": 3, "disagree": 0}, "on_each_pair's_order": {"agree": 3, "disagree": 0}, "mean_difference": -3.3, "mean_absolute_difference_as_percent_of_the_mean_size": 9.9, "mean_absolute_difference_in_changes_between_members_as_percent_of_their_mean_size": 24.2}, "LDA against r²SCAN+rVV10": {"on_each_member's_sign": {"agree": 3, "disagree": 0}, "on_each_pair's_order": {"agree": 3, "disagree": 0}, "mean_difference": -2.77, "mean_absolute_difference_as_percent_of_the_mean_size": 10.4, "mean_absolute_difference_in_changes_between_members_as_percent_of_their_mean_size": 28.5}, "HSE06 against r²SCAN+rVV10": {"on_each_member's_sign": {"agree": 3, "disagree": 0}, "on_each_pair's_order": {"agree": 3, "disagree": 0}, "mean_difference": -2.53, "mean_absolute_difference_as_percent_of_the_mean_size": 6.0, "mean_absolute_difference_in_changes_between_members_as_percent_of_their_mean_size": 6.7}}}, {"quantity": "the polarisation that reverses by the layered hexagonal structure, in μC/cm²", "methods_and_checks": ["DFT, from structures that the learned potential PET-MAD proposed. Each semilocal functional has its own relaxations, and any other method is a single point on those of r²SCAN+rVV10. A film is a bulk cell, strained from its own composition's stress-free wurtzite phase. The nearest checks against measurements follow, for r²SCAN+rVV10. The polarisation, against the remanent one of AlScN, AlBN, AlYN, AlGdN, GaScN and ZnMgO films: 7% off on 15 values (mark 10%); the changes are 37% off; 6 of 6 go the right way. This met our marks."], "members": [{"member": "n = 0 (Al36Sc12N48)", "r²SCAN+rVV10": 96.6, "r²SCAN": 97.8, "PBEsol": 92.8, "LDA": 92.4}, {"member": "n = 4 (Al32Sc12La4N48)", "r²SCAN+rVV10": 92.8, "r²SCAN": 93.6, "PBEsol": 89.1, "LDA": 89.3}, {"member": "n = 8 (Al28Sc12La8N48)", "r²SCAN+rVV10": 87.4, "r²SCAN": 87.7, "PBEsol": 84.3, "LDA": 84.8}], "agreement": {"margin": 0.3, "all methods": {"on_each_member's_sign": {"agree": 3, "disagree": 0}, "on_each_pair's_order": {"agree": 3, "disagree": 0}}, "r²SCAN against r²SCAN+rVV10": {"on_each_member's_sign": {"agree": 3, "disagree": 0}, "on_each_pair's_order": {"agree": 3, "disagree": 0}, "mean_difference": 0.767, "mean_absolute_difference_as_percent_of_the_mean_size": 0.8, "mean_absolute_difference_in_changes_between_members_as_percent_of_their_mean_size": 9.8}, "PBEsol against r²SCAN+rVV10": {"on_each_member's_sign": {"agree": 3, "disagree": 0}, "on_each_pair's_order": {"agree": 3, "disagree": 0}, "mean_difference": -3.53, "mean_absolute_difference_as_percent_of_the_mean_size": 3.8, "mean_absolute_difference_in_changes_between_members_as_percent_of_their_mean_size": 7.6}, "LDA against r²SCAN+rVV10": {"on_each_member's_sign": {"agree": 3, "disagree": 0}, "on_each_pair's_order": {"agree": 3, "disagree": 0}, "mean_difference": -3.43, "mean_absolute_difference_as_percent_of_the_mean_size": 3.7, "mean_absolute_difference_in_changes_between_members_as_percent_of_their_mean_size": 17.4}}}]}